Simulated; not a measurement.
{"material": "amorphous B₀.₈La₀.₂O₁.₅ on 4H-SiC", "family": "amorphous insulators on GaN and silicon carbide", "design": {"channel": "4H-SiC", "host": "B", "guest": "La", "share": 0.2, "nitrogen": 0}, "what": "one cell of amorphous B₀.₈La₀.₂O₁.₅", "formula": "La10B40O75", "method": "Quenched from the melt with the learned potential PET-MAD, which also gave the vibrations, and relaxed with its cell in r²SCAN (our DFT code). The gap with vibrations is from one snapshot, so its difference from the gap at rest is noisy. A gap is at Γ. It passes over one filled level for every 20 anions, and up to as many empty ones that are spread over fewer than ten atoms. The optical permittivity is from r²SCAN in VASP.", "check_against_measurements": {"summary": "Barriers for holes were compared with 18 photoemission values from three groups, mostly of simple oxides on GaN. A change of insulator within one group's values was 0.63 eV off, against 1.03 eV for predicting no change, but among the metal oxides alone it was hardly better than predicting no change. Barriers for electrons failed the same check (1.6 eV off, no better than no change), and oxynitrides, the interface's own dipole and the other properties are unchecked.", "properties": {"barrier for holes": {"bar": "missed, with an error in a change of 0.63 eV, where 0.5 was allowed and predicting no change gives 1.03", "least_change_taken_as_resolved": "0.65 eV"}}, "failed": {"barrier for electrons": "an error in a change of 1.63 eV, against a bar of 0.50 and 1.60 for predicting no change"}}, "known_limit": "Against 12 measured cases on GaN and SiC, ten of this method's conduction edges were within about 0.8 eV, as often high as low. MgO's was about 3 eV too low, and that of an oxide of Al and Ti 1.5 eV too high. So a change in the barrier for electrons between insulators was no better than predicting none.", "caveats": ["By our own rule, a cell is partly crystallised if its cations' strongest Bragg peak is over half a perfect crystal's. Glassy ones have 0.15 to 0.4 of it, and some lie between.", "The hybrid's gaps of these glasses can miss those of real films by about 2 eV either way. Silica's is 9.9 eV against a measured 8.9 (Afanas'ev and Stesmans, 2000), and MgO's barriers on GaN are 2.3 eV for holes and 0.1 for electrons, against a measured 1.2 and 2.8 (Supardan and colleagues, 2019)."], "quench_ps": 14.7, "partly_crystallised": false, "density_g_cm3": 2.975, "optical_permittivity_zz": 2.591, "gap_ev": {"r2scan": 4.985, "hse06": 6.425, "dielectric_dependent_pbe0": 8.518, "dielectric_dependent_pbe0_with_vibrations": 8.088}, "cations": {"B": {"anions_around": 2.975, "median_bond_angstrom": 1.379}, "La": {"anions_around": 7.5, "median_bond_angstrom": 2.537}}, "largest_force_left_ev_angstrom": 0.041, "structure_from_learned_potential": {"lattice_angstrom": [[11.933, 0.0, 0.0], [0.0, 11.933, 0.0], [0.0, 0.0, 11.933]], "sites_fractional": [["O", 0.8801, 0.1689, 0.1116], ["O", 0.0668, 0.1339, 0.0645], ["O", 0.1895, 0.5147, 0.3264], ["O", 0.0679, 0.6946, 0.4812], ["B", 0.7852, 0.411, 0.5759], ["O", 0.6751, 0.3613, 0.2184], ["B", 0.3865, 0.9564, 0.8198], ["O", 0.4583, 0.036, 0.7739], ["B", 0.6024, 0.3129, 0.1506], ["O", 0.9769, 0.3028, 0.999], ["O", 0.5851, 0.0968, 0.9215], ["O", 0.4257, 0.4715, 0.5968], ["B", 0.334, 0.4879, 0.53], ["O", 0.1976, 0.1218, 0.4349], ["B", 0.4761, 0.8084, 0.6542], ["O", 0.2068, 0.2232, 0.9542], ["B", 0.013, 0.842, 0.7386], ["B", 0.2994, 0.2902, 0.9611], ["B", 0.3244, 0.0982, 0.1659], ["B", 0.9394, 0.6863, 0.2595], ["La", 0.0854, 0.6991, 0.0181], ["La", 0.9317, 0.9909, 0.1786], ["B", 0.9642, 0.277, 0.7362], ["B", 0.2797, 0.3768, 0.1451], ["O", 0.0103, 0.3962, 0.2392], ["B", 0.7212, 0.9462, 0.3761], ["La", 0.8405, 0.452, 0.1488], ["O", 0.9017, 0.6008, 0.3094], ["B", 0.2776, 0.4503, 0.334], ["O", 0.8017, 0.3837, 0.952], ["O", 0.8705, 0.1257, 0.4877], ["B", 0.536, 0.1222, 0.1746], ["O", 0.5057, 0.2888, 0.5782], ["O", 0.6541, 0.9769, 0.4511], ["La", 0.4255, 0.6884, 0.8669], ["O", 0.2377, 0.6434, 0.899], ["B", 0.5301, 0.6319, 0.1208], ["B", 0.7998, 0.722, 0.0369], ["O", 0.8945, 0.7575, 0.5592], ["O", 0.5807, 0.344, 0.0369], ["O", 0.5254, 0.7082, 0.0405], ["O", 0.9084, 0.88, 0.7147], ["B", 0.5594, 0.0825, 0.8143], ["B", 0.5374, 0.7794, 0.2893], ["O", 0.2443, 0.7145, 0.139], ["O", 0.5259, 0.2369, 0.1978], ["O", 0.2904, 0.9389, 0.7555], ["O", 0.3335, 0.3974, 0.2448], ["O", 0.0273, 0.5372, 0.1027], ["O", 0.5605, 0.811, 0.7406], ["O", 0.3342, 0.5062, 0.7965], ["B", 0.3004, 0.137, 0.3728], ["La", 0.5704, 0.9255, 0.046], ["O", 0.0542, 0.3396, 0.7674], ["O", 0.4009, 0.1473, 0.418], ["O", 0.2785, 0.1454, 0.2597], ["O", 0.529, 0.6652, 0.2351], ["O", 0.2551, 0.5626, 0.5476], ["O", 0.7952, 0.9184, 0.3063], ["La", 0.5192, 0.0751, 0.563], ["O", 0.0554, 0.0868, 0.5714], ["B", 0.4112, 0.4193, 0.8362], ["B", 0.4746, 0.3771, 0.6398], ["La", 0.5254, 0.3369, 0.3844], ["O", 0.5352, 0.8714, 0.2358], ["B", 0.8904, 0.3206, 0.9249], ["O", 0.8859, 0.9419, 0.9274], ["O", 0.5579, 0.5257, 0.3894], ["B", 0.2319, 0.5503, 0.8309], ["O", 0.6243, 0.126, 0.7288], ["O", 0.0335, 0.2378, 0.4457], ["O", 0.6316, 0.0714, 0.1585], ["O", 0.3336, 0.4191, 0.4331], ["O", 0.9805, 0.7678, 0.2057], ["O", 0.0423, 0.0869, 0.3051], ["O", 0.13, 0.5165, 0.7975], ["La", 0.6684, 0.2915, 0.8273], ["O", 0.2521, 0.1104, 0.6413], ["B", 0.8088, 0.8503, 0.9305], ["B", 0.2704, 0.7346, 0.2392], ["B", 0.1755, 0.147, 0.0325], ["B", 0.0747, 0.4498, 0.1622], ["O", 0.4118, 0.8909, 0.9074], ["O", 0.175, 0.408, 0.1197], ["O", 0.0679, 0.7752, 0.6621], ["B", 0.9964, 0.9081, 0.9343], ["B", 0.5269, 0.4462, 0.0236], ["O", 0.4341, 0.0653, 0.1571], ["B", 0.5509, 0.6265, 0.3538], ["O", 0.4793, 0.4791, 0.9263], ["O", 0.7366, 0.3954, 0.669], ["B", 0.0094, 0.7401, 0.5631], ["O", 0.7574, 0.8333, 0.0486], ["O", 0.0566, 0.863, 0.8425], ["O", 0.5324, 0.5176, 0.1129], ["B", 0.7754, 0.1686, 0.4709], ["B", 0.845, 0.8213, 0.6397], ["O", 0.5538, 0.7347, 0.3968], ["B", 0.0812, 0.1512, 0.3837], ["O", 0.7825, 0.6313, 0.0963], ["O", 0.712, 0.8565, 0.8551], ["La", 0.2597, 0.7527, 0.5332], ["O", 0.94, 0.2399, 0.6335], ["O", 0.8838, 0.2611, 0.8222], ["La", 0.0269, 0.4855, 0.4374], ["O", 0.4025, 0.7227, 0.6734], ["B", 0.2566, 0.998, 0.6639], ["O", 0.2569, 0.0784, 0.0765], ["O", 0.4967, 0.3837, 0.7545], ["O", 0.3526, 0.3212, 0.8682], ["B", 0.17, 0.0752, 0.5529], ["O", 0.7321, 0.8217, 0.6524], ["O", 0.3418, 0.3236, 0.0645], ["B", 0.983, 0.1767, 0.5417], ["B", 0.0738, 0.4454, 0.7236], ["O", 0.8278, 0.4262, 0.4809], ["O", 0.3019, 0.7584, 0.3368], ["O", 0.0321, 0.4801, 0.6272], ["B", 0.6738, 0.8325, 0.7501], ["O", 0.2043, 0.9513, 0.57], ["O", 0.8654, 0.7362, 0.9383], ["O", 0.0483, 0.8986, 0.0331], ["O", 0.6784, 0.2068, 0.4546], ["O", 0.4577, 0.8881, 0.5787], ["B", 0.9718, 0.2035, 0.0602]]}, "structure_after_r2scan": {"lattice_angstrom": [[11.707, 0.163, 0.061], [0.163, 12.29, -0.011], [0.061, -0.011, 11.725]], "sites_fractional": [["O", 0.8744, 0.1352, 0.0804], ["O", 0.0727, 0.1182, 0.0653], ["O", 0.1786, 0.4506, 0.3745], ["O", 0.0835, 0.6709, 0.4699], ["B", 0.7572, 0.413, 0.5846], ["O", 0.6753, 0.3476, 0.205], ["B", 0.3842, 0.9527, 0.8235], ["O", 0.4472, 0.0392, 0.7853], ["B", 0.5977, 0.304, 0.1396], ["O", 0.9785, 0.2786, 0.9926], ["O", 0.5792, 0.0963, 0.9307], ["O", 0.46, 0.4902, 0.602], ["B", 0.3914, 0.5133, 0.5101], ["O", 0.1891, 0.1172, 0.4388], ["B", 0.4766, 0.833, 0.6328], ["O", 0.2044, 0.2154, 0.951], ["B", 0.0196, 0.8168, 0.7256], ["B", 0.2845, 0.2929, 0.9646], ["B", 0.3265, 0.0942, 0.1689], ["B", 0.9318, 0.6853, 0.2655], ["La", 0.0787, 0.6944, 0.0133], ["La", 0.9215, 0.9793, 0.1782], ["B", 0.9506, 0.3212, 0.7355], ["B", 0.2736, 0.373, 0.1559], ["O", 0.9892, 0.4037, 0.2343], ["B", 0.7172, 0.9421, 0.3959], ["La", 0.8204, 0.4707, 0.1463], ["O", 0.8903, 0.6033, 0.3142], ["B", 0.2857, 0.4244, 0.3574], ["O", 0.7989, 0.371, 0.9602], ["O", 0.8702, 0.1434, 0.5512], ["B", 0.5413, 0.1152, 0.1807], ["O", 0.5185, 0.3008, 0.5842], ["O", 0.6473, 0.9707, 0.4728], ["La", 0.4385, 0.6899, 0.8548], ["O", 0.2514, 0.6596, 0.9052], ["B", 0.5622, 0.6353, 0.1057], ["B", 0.796, 0.7332, 0.0297], ["O", 0.9092, 0.68, 0.5807], ["O", 0.5661, 0.343, 0.0291], ["O", 0.5431, 0.7104, 0.0272], ["O", 0.9093, 0.8388, 0.6952], ["B", 0.5506, 0.0821, 0.8225], ["B", 0.5537, 0.7679, 0.2869], ["O", 0.2319, 0.7237, 0.142], ["O", 0.5264, 0.2284, 0.189], ["O", 0.2858, 0.9352, 0.7616], ["O", 0.3352, 0.3874, 0.2545], ["O", 0.0135, 0.5346, 0.0916], ["O", 0.5738, 0.8661, 0.6917], ["O", 0.3267, 0.5193, 0.7891], ["B", 0.2923, 0.1396, 0.3738], ["La", 0.5671, 0.9247, 0.0504], ["O", 0.997, 0.4084, 0.788], ["O", 0.3925, 0.1612, 0.4185], ["O", 0.2681, 0.14, 0.259], ["O", 0.5523, 0.6612, 0.2232], ["O", 0.3522, 0.61, 0.4785], ["O", 0.7951, 0.9153, 0.3255], ["La", 0.5004, 0.0811, 0.5702], ["O", 0.0699, 0.1309, 0.6069], ["B", 0.3949, 0.4299, 0.8406], ["B", 0.486, 0.3883, 0.646], ["La", 0.5472, 0.3297, 0.3829], ["O", 0.5433, 0.8614, 0.2415], ["B", 0.8898, 0.3107, 0.9247], ["O", 0.882, 0.9344, 0.896], ["O", 0.5816, 0.515, 0.3685], ["B", 0.2321, 0.5714, 0.8377], ["O", 0.6132, 0.1262, 0.7343], ["O", 0.0181, 0.23, 0.4397], ["O", 0.6389, 0.0621, 0.1682], ["O", 0.3675, 0.4208, 0.4436], ["O", 0.9753, 0.7618, 0.2091], ["O", 0.029, 0.0727, 0.3126], ["O", 0.1207, 0.5467, 0.8237], ["La", 0.6624, 0.2805, 0.8335], ["O", 0.2771, 0.0989, 0.6349], ["B", 0.8044, 0.8503, 0.912], ["B", 0.2484, 0.7741, 0.2335], ["B", 0.1807, 0.1375, 0.0294], ["B", 0.0596, 0.4514, 0.1576], ["O", 0.4198, 0.8824, 0.9039], ["O", 0.1714, 0.4205, 0.134], ["O", 0.0851, 0.749, 0.6556], ["B", 0.9915, 0.8981, 0.9166], ["B", 0.5321, 0.4518, 0.0173], ["O", 0.4386, 0.0588, 0.1739], ["B", 0.5701, 0.6158, 0.3432], ["O", 0.4601, 0.4871, 0.9356], ["O", 0.7255, 0.405, 0.6872], ["B", 0.0275, 0.6937, 0.5653], ["O", 0.7598, 0.8442, 0.0394], ["O", 0.0595, 0.8486, 0.8292], ["O", 0.58, 0.524, 0.0905], ["B", 0.7778, 0.1674, 0.5019], ["B", 0.8508, 0.7559, 0.6451], ["O", 0.5692, 0.7183, 0.3931], ["B", 0.0687, 0.1405, 0.3857], ["O", 0.775, 0.6505, 0.0964], ["O", 0.703, 0.8559, 0.8413], ["La", 0.2649, 0.7679, 0.5202], ["O", 0.9659, 0.3012, 0.6227], ["O", 0.8832, 0.2628, 0.812], ["La", 0.0032, 0.4677, 0.4463], ["O", 0.4242, 0.7412, 0.6673], ["B", 0.2534, 0.9934, 0.6681], ["O", 0.2709, 0.0751, 0.0702], ["O", 0.4853, 0.3834, 0.7656], ["O", 0.3218, 0.346, 0.8734], ["B", 0.1715, 0.0857, 0.5647], ["O", 0.7364, 0.7541, 0.6639], ["O", 0.327, 0.3127, 0.0727], ["B", 0.9893, 0.2021, 0.5579], ["B", 0.0649, 0.4868, 0.7389], ["O", 0.7894, 0.417, 0.482], ["O", 0.2677, 0.8243, 0.3243], ["O", 0.0705, 0.5092, 0.6298], ["B", 0.6756, 0.8269, 0.7324], ["O", 0.1761, 0.9609, 0.5874], ["O", 0.8582, 0.7362, 0.9262], ["O", 0.0334, 0.8882, 0.0222], ["O", 0.6825, 0.1894, 0.4581], ["O", 0.4246, 0.9022, 0.5587], ["B", 0.9709, 0.1788, 0.046]]}, "run_times": ["r²SCAN and HSE06 on the channel's crystal in our DFT code (8 atoms): 8 s on 16 vCPUs (Intel Xeon).", "melt, quench and vibrations of the glass with PET-MAD, 6 runs (125 atoms): 1,100 to 3,054 s each on 4 vCPUs (AMD EPYC, Intel Xeon).", "r²SCAN relaxation of the glass in our DFT code, 6 runs (125 atoms): 341 to 1,145 s each on 16 vCPUs (AMD EPYC, Intel Xeon).", "levels of the glass in our DFT code, once with HSE06 and twice with dielectric-dependent PBE0, 6 runs (125 atoms): 296 to 749 s each on 16 vCPUs (AMD EPYC, Intel Xeon).", "melt and quench of the insulator on the channel with PET-MAD, 10 runs (295 atoms): 1,241 to 2,439 s each on 16 vCPUs (AMD EPYC).", "r²SCAN relaxation of the stack in our DFT code, 10 runs (391 atoms): 272 to 603 s each on 16 vCPUs (AMD EPYC, Intel Xeon)."]}